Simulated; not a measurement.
{"formula": "YbNiGa2", "space_group": "Cmcm", "property": "Bader charges", "method": {"name": "r²SCAN, with Bader's analysis of the density", "program": "our DFT code", "known_error": "In our tests on over 100 crystals, our DFT code's and VASP's mean charges of an element differed by 0.01 e in the median, and by about 0.3 e at most, in perchlorates, where our DFT code's match a calculation with all the electrons."}, "notes": ["A Bader charge is not an oxidation state: in a salt it's usually smaller, and in an alloy it also counts how the atoms share the space.", "Our own script averages the atoms' charges, and gives any maximum of the density on a bond between two like atoms of a non-metal or metalloid to those atoms.", "Electrons between the atoms, as in an electride, count as an atom's unless the density has a maximum there.", "The values leave out spin–orbit coupling.", "The remaining notes are on the crystal's structure and ground state.", "One compound that might be among its lowest competing phases, Yb₂Ni₅Ga₅ (structure by analogy, space group Pm, with 36 atoms in its primitive cell), went uncalculated, so the energy above the hull may be too low.", "r²SCAN binds trivalent Yb too weakly, by about 0.6 eV for each Yb atom beyond its usual error, and divalent YbCl₂ by 0.4, in our tests against measurement. It also puts Yb's filled 4f levels too high, which narrows the gap of a compound of divalent Yb or closes it."], "caution": "The crystal's structure or ground state is in some doubt; see the notes after the results.", "structure": {"cell": {"a": 4.004, "b": 10.097, "c": 6.781}, "sites": [["Yb", "4c", 0, 0.0611, 0.25], ["Ni", "4c", 0, 0.7842, 0.25], ["Ga", "8f", 0, 0.3451, 0.0552]], "relaxed_in": "r²SCAN", "starting_structure": "a calculated one from the Materials Project"}, "values": {"mean_charges_e": {"Yb": 1.37, "Ni": -0.81, "Ga": -0.28}, "mean_basin_volumes_Å3": {"Yb": 16.1, "Ni": 15.8, "Ga": 18.4}}, "ground_state": {"method": "r²SCAN", "program": "our DFT code", "energy_above_hull_meV_per_atom": 0, "magnetic_order": "none"}, "notes_on_the_results": {"notes": ["The remaining notes are on the crystal's structure and ground state.", "Learned potentials relaxed some other structures of this formula and put them higher, and DFT didn't calculate them, so one may still be lower.", "Spin–orbit coupling takes the ground state's density of states at the Fermi level from 0.90 to 1.93 per eV per atom. So large a change may come from a sharp peak, and is then unreliable."]}, "run_times": {"this_property": ["Our DFT code, r²SCAN single point with Bader charges (8 atoms, 640 k-points): 55 s on 4 vCPUs (AMD EPYC)."]}}